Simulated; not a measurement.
{"formula": "RbFe2Te3", "space_group": "Cmcm", "property": "core-level binding energy in X-ray photoemission", "of": {"line": "Te 3d5/2"}, "method": {"name": "HSE06 without the valence electrons' spin–orbit coupling, with a core electron taken out of one atom in a supercell of 48 atoms, and the valence electrons relaxed (ΔSCF)", "program": "dft", "known_error": "In our tests without moments, this calculation in HSE06 put 15 measured lines of elements past Ti too low by 0.4 to 2.8 eV, so only differences between one element's crystals should be set against measurements."}, "notes": ["The spins were started in the crystal's antiferromagnetic order.", "Counted from the valence band's top, an energy tells as much of that top as of the atom's charge, and a spectrum that is counted from the Fermi level would lie higher.", "If the valence band's top is mainly of the p states of Te, spin–orbit coupling would raise it, and the energy with it, by tenths of an eV.", "The sites of Te are numbered as the structure lists them, and a value without a site is the mean over its atoms.", "The energies are the calculation's own, with no measured line to set their scale. In the supercell, the DFT code's search for a lower state of the electrons was off. Satellites, vibrations and surfaces are left out.", "The remaining notes are on the crystal's structure and ground state.", "r²SCAN's large moments can open a gap in a chalcogenide or pnictide of Fe, Co or Ni that is really a metal, as FeSe is, though a real gap may also be over twice as wide.", "r²SCAN+rVV10 can choose the wrong magnetic order, or give one to a crystal that really has none."], "values": {"binding_energy_from_the_valence_band_top_eV": 568.8, "binding_energy_from_the_valence_band_top_by_site_eV": {"Te1": 569.38, "Te2": 568.51}, "counted_from": "the valence band's top"}, "structure": {"cell": {"a": 9.967, "b": 12.558, "c": 6.022}, "sites": [["Rb", "4c", 0, 0.1577, 0.25], ["Fe", "8e", 0.3636, 0, 0], ["Te", "4c", 0, 0.6305, 0.25], ["Te", "8g", 0.2223, 0.881, 0.25]], "relaxed_in": "r²SCAN+rVV10", "starting_structure": "a calculated one from the Materials Project"}, "ground_state": {"method": "r²SCAN+rVV10", "program": "dft", "energy_above_hull_meV_per_atom": 0, "magnetic_order": "antiferromagnetic"}, "notes_on_the_results": {"notes": ["The same calculation in plain r²SCAN gives a mean of 571.80 eV. Part of that difference is the core's own, and alike in all of the element's crystals.", "The hole leaves the supercell charged. The DFT code adds 0.14 eV for its periodic images, with the electrons' permittivity of 8.9 to 14.9 that it gives in PBEsol+U.", "The energies include +0.07 eV, by which a finer search of the k-points moves their zero in the ground state's own functional."]}, "run_times": {"this_property": ["HSE06 single point (24 atoms, 18 k-points, spin-polarised): 95 s on 16 vCPUs (AMD EPYC).", "PBEsol+U DFPT permittivity and Born charges with their ground state (24 atoms, 50 k-points, further k-points of its own for the field's response, spin-polarised): 5.2 min on 16 vCPUs (AMD EPYC).", "pydefect, image-charge correction: 3 s on 4 vCPUs (Intel Xeon).", "HSE06 ΔSCF core-level binding energy from a ground state and a core-hole run, 2 runs (48 atoms, 9 k-points, spin-polarised): 81 min to 2.9 h each on 32 vCPUs.", "r²SCAN+rVV10 single point (24 atoms, 18 k-points, spin-polarised): 20 s on 16 vCPUs (Intel Xeon).", "r²SCAN single point (24 atoms, 18 k-points, spin-polarised): 17 s on 16 vCPUs (AMD EPYC).", "r²SCAN ΔSCF core-level binding energy from a ground state and a core-hole run, 2 runs (48 atoms, 9 k-points, spin-polarised): 5.2 to 23 min each on 16 vCPUs.", "Together these used 146 vCPU-hours."]}}